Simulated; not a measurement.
{"title": "The residual resistivity of MoSi2 (C11b) with B on sites of Si, 5.8 for each 100 of all its sites, which is 9% of its Si sites", "composition, at.%": {"Mo": 33.3, "Si": 60.8, "B": 5.8}, "the perfect crystal": "MoSi2 (C11b), I4/mmm (139)", "series": ["The residual resistivity of MoSi2 (C11b) with B on sites of Si", "The residual resistivity of MoSi2 (C11b) with defects, about 6 for each 100 of all the crystal's sites", "The residual resistivity of silicides with B on sites of Si, about 6 for each 100 of all the crystal's sites"], "method": "The Kubo–Greenwood formula, summed by our own script on the levels and velocities of plane-wave PAW DFT in VASP 6.6.1, in r²SCAN, PBEsol and LDA, all on structures that PBEsol relaxed at 520 eV on 2×2×2 k-points. Each method has one self-consistent run on each cell, on 8 other inequivalent k-points, at 400 eV, with a Gaussian smearing of 0.1 eV and the PBE PAW datasets B, Si and Mo. The runs have no spin, and no moments were tried. A periodic cell conducts perfectly by itself, so each one's conductivity, as a mean over directions, was summed with an added scattering rate η of 0.1 to 0.5 eV (a Lorentzian's half width), and fitted to 1/(ρ + aη) + cη. The result is the cells' mean ρ, and the extrapolation is our own. The atoms are at rest, so it leaves out phonons, as well as grain boundaries, surfaces, spin–orbit coupling and localisation beyond the cell.", "structures found by": "Three supercells of different shapes each had 63 Mo and 126 Si sites. In each, 11 random Si atoms were replaced by B. Each cell was shaken and relaxed on the learned potential PET-MAD, and PBEsol then relaxed its atoms and its cell. The disorder is frozen in, and wasn't annealed. We didn't calculate whether the crystal would hold so much, or would hold it in this form, so a real film may instead have other defects, clusters or a second phase.", "our tests": "We compared about 680 of our results with about 3 defects for each 100 sites, in PBEsol, with the dilute limit by another method and program, which they needn't match exactly. In hosts with ample carriers, about 530 defects with no spin gave a median of 0.99 times that limit, with four fifths between 0.78 and 1.22 times, and all between 0.3 and 2.5. Another 70 weak scatterers, whose limit is under 5 µΩ·cm, gave 0.8 to 2.3 times, and 34 that were run with spin 0.2 to 1.9. In semimetals and other hosts with few carriers, 46 gave 0.1 to 3.3 times. That leaves out the cases that we call unresolved and ten whose guests lay in another place, and no larger amount was compared. The functionals share these errors, so their spread is no bound on them.", "lab check": "This method narrowly passed its lab check on crystals. r²SCAN (or PBEsol, for three with moments) was off by a factor of 1.32 on average, where our limit for passing is 1.35, against the measured residual resistivities of 21 crystals with 2 to 26% of vacancies or solutes. It gave 0.6 to 1.3 times the measured value, but 3.5 times for one nitride whose perfect crystal is unstable. It put in the right order all ten pairs that differ only in amount, and whose measured values differ by over 20%. None had interstitials or exchanged atoms, and none was of NiAl, TiN, Ru, Mo, Rh or Ir.", "doubts": ["Some of these results are doubtful; see the notes after them."], "results": {"r²SCAN": {"the residual resistivity, in µΩ·cm": 45.0, "the same from each cell alone, µΩ·cm": [61.1, 29.6, 44.5], "the same from η of 0.2 to 0.6 eV, µΩ·cm": 55.4, "the same for the perfect crystal, which should give zero, µΩ·cm": 3.7, "states at the Fermi level, per eV and atom": 0.26, "the perfect crystal's states there": 0.068}, "PBEsol": {"the residual resistivity, in µΩ·cm": 41.5, "the same from each cell alone, µΩ·cm": [58.8, 26.4, 39.4], "the same from η of 0.2 to 0.6 eV, µΩ·cm": 53.2, "the same for the perfect crystal, which should give zero, µΩ·cm": 3.2, "states at the Fermi level, per eV and atom": 0.28, "the perfect crystal's states there": 0.081}, "LDA": {"the residual resistivity, in µΩ·cm": 40.6, "the same from each cell alone, µΩ·cm": [57.4, 25.7, 38.7], "the same from η of 0.2 to 0.6 eV, µΩ·cm": 52.3, "the same for the perfect crystal, which should give zero, µΩ·cm": 3.1, "states at the Fermi level, per eV and atom": 0.28, "the perfect crystal's states there": 0.082}}, "the methods' range, as % of their mean": 10, "the resistivity over the number of defects for each 100 of all the sites, µΩ·cm": {"r²SCAN": 7.7, "PBEsol": 7.1, "LDA": 7.0}, "the relaxed cells, in PBEsol": {"density, g/cm³": 6.37, "the perfect crystal's density, g/cm³": 6.35, "swelling over the perfect crystal with as many sites, % by volume (unsure by 0.5 points or more)": -2.4, "the largest principal strain of any cell against the perfect crystal, at equal volumes, % (unsure by up to 2 points)": 0.7, "rms move of the atoms from their sites, Å": 0.07, "shortest and typical distance from an atom of the first element to the nearest of the second, Å": {"B–B": [2.0, 2.98], "B–Mo": [2.35, 2.46], "B–Si": [2.4, 2.44], "Mo–Mo": [3.02, 3.14], "Mo–Si": [2.47, 2.56], "Si–Si": [2.52, 2.58]}}, "the first cell": {"vectors, Å": [[-11.048, 4.735, 3.903], [6.316, 9.471, 7.812], [1.577, 7.877, -11.696]], "atoms, Å": [["B", 0.01, 6.28, -2.71], ["B", -3.16, 9.46, -5.05], ["B", -3.17, 12.57, -5.04], ["B", -1.58, 7.93, -1.21], ["B", -7.91, 11.01, -1.17], ["B", 1.57, 11.03, 1.2], ["B", -4.73, 17.34, -1.15], ["B", 1.6, 11.08, 8.98], ["B", 3.16, 12.65, 2.72], ["B", -3.15, 6.29, -2.71], ["B", -7.87, 7.9, -1.18], ["Si", 1.56, 7.87, -9.07], ["Si", 1.62, 7.8, -6.45], ["Si", -1.64, 10.97, -9.12], ["Si", -1.71, 11.02, -6.42], ["Si", -1.59, 4.96, -1.43], ["Si", -1.59, 4.73, 1.26], ["Si", -0.02, 6.29, -5.15], ["Si", 1.56, 11.03, -9.08], ["Si", 1.56, 11.01, -6.5], ["Si", 1.51, 4.81, -1.35], ["Si", 1.57, 4.74, 1.27], ["Si", -6.29, 12.59, -5.18], ["Si", -6.36, 12.54, -2.57], ["Si", -6.32, 6.31, 2.61], ["Si", -4.68, 14.12, -6.47], ["Si", -4.66, 7.84, -1.34], ["Si", -4.74, 7.9, 1.27], ["Si", -3.1, 9.38, -2.6], ["Si", -3.16, 12.6, -2.65], ["Si", -3.15, 6.31, 2.6], ["Si", -1.64, 14.12, -6.47], ["Si", -1.57, 7.9, 1.24], ["Si", -0.02, 9.43, -5.16], ["Si", -0.09, 9.36, -2.55], ["Si", -0.03, 12.59, -5.18], ["Si", -0.01, 12.59, -2.6], ["Si", -0.02, 6.32, 2.6], ["Si", -0.01, 6.3, 5.19], ["Si", 1.51, 7.82, -1.34], ["Si", 1.57, 7.89, 1.28], ["Si", 3.15, 9.45, -5.19], ["Si", 3.13, 9.45, -2.6], ["Si", 3.15, 12.6, -5.18], ["Si", 3.14, 12.6, -2.58], ["Si", 3.15, 6.32, 2.61], ["Si", 4.79, 14.13, -6.46], ["Si", -7.89, 11.03, 1.24], ["Si", -6.31, 15.74, -5.18], ["Si", -6.26, 15.81, -2.56], ["Si", -6.33, 9.46, 2.6], ["Si", -6.32, 9.46, 5.2], ["Si", -4.73, 11.0, -1.31], ["Si", -4.74, 11.03, 1.28], ["Si", -3.16, 15.75, -5.17], ["Si", -3.22, 15.82, -2.56], ["Si", -3.14, 9.46, 2.61], ["Si", -3.15, 9.46, 5.2], ["Si", -1.59, 11.03, -1.29], ["Si", -1.57, 11.04, 1.3], ["Si", 0.0, 15.76, -5.18], ["Si", 0.01, 15.77, -2.59], ["Si", 0.07, 9.53, 2.57], ["Si", 0.02, 9.49, 5.19], ["Si", 1.56, 11.02, -1.24], ["Si", 3.17, 15.76, -5.19], ["Si", 3.16, 15.77, -2.59], ["Si", 3.09, 9.55, 2.56], ["Si", 3.15, 9.48, 5.18], ["Si", 4.74, 11.05, -1.27], ["Si", 4.66, 11.11, 1.34], ["Si", 4.73, 7.9, 6.52], ["Si", 6.3, 15.78, -2.58], ["Si", -6.33, 12.62, 2.61], ["Si", -6.33, 12.65, 5.2], ["Si", -4.74, 14.17, -1.29], ["Si", -4.74, 14.19, 1.3], ["Si", -4.74, 17.35, 1.27], ["Si", -4.73, 11.06, 6.52], ["Si", -3.22, 18.87, -2.56], ["Si", -3.15, 12.63, 2.62], ["Si", -3.15, 12.64, 5.2], ["Si", -1.58, 14.2, -1.29], ["Si", -1.55, 14.2, 1.3], ["Si", -1.56, 17.35, -1.27], ["Si", -1.56, 17.36, 1.31], ["Si", -1.56, 11.05, 6.52], ["Si", -1.56, 11.06, 9.1], ["Si", 0.09, 12.57, 2.57], ["Si", 0.03, 12.65, 5.19], ["Si", 1.58, 14.2, -1.26], ["Si", 1.66, 14.14, 1.36], ["Si", 1.65, 17.41, -1.31], ["Si", 1.65, 17.41, 1.35], ["Si", 1.59, 11.07, 6.54], ["Si", 3.17, 12.65, 5.16], ["Si", 4.73, 14.19, -1.26], ["Si", 4.67, 14.15, 1.35], ["Si", 4.69, 17.4, -1.29], ["Si", -1.64, 7.92, -6.43], ["Si", 4.72, 11.08, 6.51], ["Si", -1.59, 1.59, 1.29], ["Si", 6.33, 12.65, 2.62], ["Si", -0.02, 3.18, -2.61], ["Si", -4.74, 14.24, 6.51], ["Si", -4.74, 14.22, 9.1], ["Si", -3.16, 15.79, 2.63], ["Si", -3.09, 15.85, 5.24], ["Si", -1.58, 20.5, -1.28], ["Si", -7.88, 11.02, -6.5], ["Si", -1.56, 14.21, 6.52], ["Si", -7.87, 4.73, 1.29], ["Si", 0.04, 15.78, 2.63], ["Si", -0.04, 15.85, 5.23], ["Si", -4.67, 10.97, -9.12], ["Si", -4.59, 11.03, -6.42], ["Si", -4.65, 4.82, -1.35], ["Si", -4.72, 4.75, 1.27], ["Si", -3.15, 6.31, -5.13], ["Si", -3.17, 18.93, 2.64], ["Si", -9.35, 9.47, -2.52], ["Si", -9.46, 6.32, 2.6], ["Si", -9.46, 6.31, 5.19], ["Si", -7.9, 7.9, 1.24], ["Si", -6.28, 9.46, -5.17], ["Si", -6.42, 9.44, -2.53], ["Mo", 6.31, 9.47, 7.81], ["Mo", -3.17, 3.15, 0.01], ["Mo", -1.59, 4.75, -3.89], ["Mo", -0.01, 6.3, -7.79], ["Mo", 0.0, 3.16, -0.01], ["Mo", -9.45, 9.48, -0.02], ["Mo", -6.3, 12.6, -7.8], ["Mo", -6.32, 6.33, -0.02], ["Mo", -4.69, 7.89, -3.89], ["Mo", -3.15, 9.45, -7.78], ["Mo", -4.73, 4.73, 3.89], ["Mo", -3.13, 6.35, -0.03], ["Mo", -1.59, 7.82, -3.83], ["Mo", -0.01, 9.45, -7.78], ["Mo", -0.01, 12.6, -7.79], ["Mo", -0.03, 6.33, -0.03], ["Mo", 1.56, 7.84, -3.89], ["Mo", -7.89, 14.18, -3.88], ["Mo", 3.15, 12.61, -7.79], ["Mo", 3.15, 6.31, 0.0], ["Mo", -7.89, 11.03, -3.89], ["Mo", -7.89, 7.89, 3.9], ["Mo", -6.35, 9.46, -0.03], ["Mo", -4.69, 11.02, -3.91], ["Mo", -4.73, 7.89, 3.9], ["Mo", -3.14, 9.45, -0.01], ["Mo", -1.62, 11.01, -3.91], ["Mo", -1.58, 7.89, 3.91], ["Mo", 0.0, 9.46, 0.0], ["Mo", 1.56, 11.02, -3.89], ["Mo", 1.58, 7.89, 3.9], ["Mo", 3.13, 9.48, 0.02], ["Mo", -6.3, 15.78, 0.0], ["Mo", 4.73, 7.9, 3.91], ["Mo", -6.33, 12.59, -0.01], ["Mo", -4.72, 14.16, -3.9], ["Mo", -6.31, 9.46, 7.8], ["Mo", -4.74, 11.05, 3.9], ["Mo", -3.16, 12.62, 0.01], ["Mo", -1.6, 14.17, -3.9], ["Mo", -1.58, 17.35, -3.89], ["Mo", -1.57, 11.05, 3.9], ["Mo", 0.02, 12.6, 0.03], ["Mo", 1.58, 14.19, -3.89], ["Mo", 0.03, 9.49, 7.82], ["Mo", 1.61, 11.08, 3.88], ["Mo", 3.13, 12.59, 0.04], ["Mo", 4.74, 14.17, -3.9], ["Mo", 3.14, 9.49, 7.82], ["Mo", 4.72, 11.08, 3.89], ["Mo", 6.31, 12.62, 0.03], ["Mo", -4.74, 14.21, 3.91], ["Mo", -3.17, 15.79, 0.0], ["Mo", -3.15, 12.63, 7.81], ["Mo", -1.56, 14.21, 3.91], ["Mo", 0.02, 15.78, 0.02], ["Mo", 0.03, 12.62, 7.82], ["Mo", 1.62, 14.21, 3.91], ["Mo", 3.16, 15.77, 0.02], ["Mo", -3.18, 18.91, 0.0], ["Mo", -3.14, 15.81, 7.8], ["Mo", -1.57, 17.36, 3.91], ["Mo", 0.02, 18.93, 0.02]]}, "notes_on_the_results": {"doubts": ["In r²SCAN, PBEsol and LDA the cells differ so much that the value is over 15% unsure.", "In r²SCAN, PBEsol and LDA a higher range of η moves the value by over 20%.", "The perfect crystal has few or slow carriers, which so few k-points sample poorly, so with few or weak defects the value may be off severalfold."]}, "run_times": ["relaxations with the learned potential PET-MAD, and not DFT, 4 runs (189 atoms): 32 to 90 s each on 4 vCPUs (AMD EPYC, Intel Xeon).", "PBEsol relaxation, in VASP, 4 runs (189 atoms): 452 to 3,220 s each on 32 vCPUs (AMD EPYC, Intel Xeon).", "r²SCAN single point with optical matrix elements, in VASP, 6 runs (189 atoms): 786 to 2,079 s each on 32 vCPUs (AMD EPYC, Intel Xeon).", "PBEsol single point with optical matrix elements, in VASP, 6 runs (189 atoms): 514 to 951 s each on 32 vCPUs (AMD EPYC).", "LDA single point with optical matrix elements, in VASP, 6 runs (189 atoms): 636 to 1,984 s each on 32 vCPUs (AMD EPYC)."]}